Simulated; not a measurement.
{"formula": "Sr2RhRuO6", "space_group": "R-3", "property": "surface energy and band edges", "of": {"face": "(0 0 0 1)", "terminations": ["Rh, with SrO3 at 1.12 Å beneath it as cut", "SrO3, with Ru at 1.10 Å beneath it as cut"]}, "method": {"name": "r²SCAN on a slab, with HSE06 for the band edges that are marked so", "program": "dft", "known_error": "We haven't tested such a face's values against measurement."}, "notes": ["The slab was started in the crystal's magnetic order, and no other was tried at the face.", "The surface stress is rough: in our test on one face of a metal, it went from 0.8 to 1.9 N/m with the mesh and the thickness.", "The moments are sizes, for each element's outermost atoms, however deep those lie. Each is within a sphere whose radius is about 0.4 of its atom's shortest bond, so a change in that bond at the face changes the value by that alone.", "The cut breaks 22.0 Sr–O (2.77 Å) and 11.0 Rh–O (2.03 Å) bonds per nm², for the two new faces together.", "The slab's two sides differ, so its energy and stress are their means, and any pair of numbers is in the order of the terminations.", "The slab's atoms weren't shaken in DFT, so any distortion that orders the orbitals at the face may have been missed. In our tests with a U on six faces whose ions have a choice of orbitals, shaking lowered two surface energies, by 12 and 23%.", "The slab is bare and stoichiometric. A learned potential (PET-OMat) chose its cut and starting positions, from which r²SCAN relaxed it, with its middle held. A reconstruction may have been missed.", "The remaining notes are on the crystal's structure and ground state.", "r²SCAN can choose the wrong magnetic order, or give one to a crystal that really has none."], "caution": "Some of these results are doubtful; see the notes after them.", "values": {"mean_surface_energy_J_per_m2": 1.49, "ionisation_energy_eV": null, "electron_affinity_eV": null, "mean_tensile_surface_stress_averaged_over_directions_N_per_m": -0.7, "outer_atoms_move_out_from_slab_middle_A": [{"Rh": -0.58}, {"O": -0.06, "Sr": -0.11}], "moment_within_spheres_of_topmost_atoms_μB": [{"Ru": 0.99}, {"Ru": 1.01}], "their_moment_within_spheres_in_the_crystal_μB": [{"Ru": 1.45}, {"Ru": 1.45}]}, "structure": {"cell": {"a": 5.618, "c": 13.327}, "sites": [["Sr", "6c", 0, 0, 0.2494], ["Rh", "3a", 0, 0, 0], ["Ru", "3b", 0, 0, 0.5], ["O", "18f", 0.0074, 0.4427, 0.2492]], "relaxed_in": "r²SCAN", "starting_structure": "a calculated one from the Alexandria database", "slab": {"atoms": 50, "thickness_A": 22.2, "surface_cell": {"a": 5.62, "b": 5.62, "gamma": 120.0}}}, "ground_state": {"method": "r²SCAN", "program": "dft", "energy_above_hull_meV_per_atom": 0, "magnetic_order": "ferromagnetic"}, "notes_on_the_results": {"notes": ["Once relaxed, the slab seems to have an electric field inside, which tilts its levels from one face to the other. So its levels are unreliable, and aren't given as values.", "The slab has no gap. That may be because its faces have states of their own or charge passes between them, but also because its d or f electrons have filled other orbitals than in the crystal, so all its values are doubtful.", "The surface stress isn't converged with thickness: a thinner slab gives -1.1 N/m.", "Another cut of this face, which the learned potential puts about as low or lower, wasn't calculated to the end or failed a check.", "The remaining notes are on the crystal's structure and ground state.", "Without a U, the gap in r²SCAN of a compound with moments on an open d shell can be several times too narrow.", "The ground state leaves out spin–orbit coupling, which is strong on Ru, and can change or remove the moments, and with them the order and any gap."]}, "run_times": {"this_property": ["The learned potential PET-OMat, first guess at the structure, which DFT may not use (10 atoms): 10 s on 4 vCPUs (AMD EPYC).", "The learned potential PET-OMat, screening and relaxations of candidate slabs, 4 runs (at most 96 atoms): from 1.7 min (1 face) to 6.7 min (13 faces) on 16 vCPUs (AMD EPYC), summing to 14 min.", "r²SCAN relaxation in a fixed cell, 11 runs (spin-polarised, cell with vacuum): from 27 s (30 atoms, 16 k-points, 6 steps) to 3.7 min (100 atoms, 12 k-points, 8 steps) on 16 vCPUs (AMD EPYC), summing to 19 min.", "r²SCAN single point, 20 runs (spin-polarised): from 17 s (30 atoms, 16 k-points, cell with vacuum) to 5.3 min (60 atoms, 70 k-points, cell with vacuum) on 16 vCPUs (AMD EPYC), summing to 27 min.", "r²SCAN single point (10 atoms, 200 k-points, spin-polarised): 29 s on 4 vCPUs (AMD EPYC).", "r²SCAN single point with band energies, 3 runs (spin-polarised, cell with vacuum): from 2.9 min (60 atoms, 20 k-points, bands at 29 k-points) to 5.4 min (60 atoms, 70 k-points, bands at 29 k-points) on 16 vCPUs (AMD EPYC), summing to 14 min.", "r²SCAN single point with band energies, 2 runs (10 atoms, bands at 1 k-point, spin-polarised): 8 s (4×4×4 k-mesh) and 13 s (162 k-points) on 4 vCPUs (AMD EPYC).", "HSE06 single point with band energies (10 atoms, 4×4×4 k-mesh, bands at 3 k-points, spin-polarised): 41 s on 16 vCPUs (AMD EPYC).", "HSE06 single point, 3 runs (spin-polarised, cell with vacuum): from 4.5 min (40 atoms, 9 k-points) to 8.3 min (30 atoms, 16 k-points) on 16 vCPUs (AMD EPYC), summing to 18 min.", "HSE06 single point (60 atoms, 6 k-points, spin-polarised, cell with vacuum): 2.2 h on 16 vCPUs (AMD EPYC).", "Together these used 59 vCPU-hours.", "These runs were for 5 cuts of its faces together."]}}